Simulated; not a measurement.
{"formula": "PaMnAsO", "space_group": "P4/nmm", "property": "relaxed structure and formation energy", "method": {"name": "r²SCAN", "program": "dft", "known_error": "On compounds of Pa to Cm in our tests, with or without rVV10, it missed over 50 measured formation enthalpies by 0.07 to 0.08 eV per atom and 147 volumes by 2.2% on average. Its competing phases and elements may have used any of our builds. Put on one zero, their energies agreed within 0.13 meV per atom in nine of ten, but about one magnetic run in fifty ended in another state."}, "notes": ["The values with spin–orbit coupling rest on a further run, with no atom moved and the spins started along c. All the others leave it out. With Pa to Cm we haven't tested the coupling's effect on the formation energy against measurement, and it can differ much between functionals and between programs.", "The hull is built from a list of measured and predicted phases of these elements, in the same method. Most of those were relaxed by a learned potential and then loosely by DFT, which in a few left the potential's cell as it was.", "In our tests the cohesive energies of 22 transition metals missed by 0.4 eV per atom on average, and a compound carries its elements' errors in proportion.", "In our tests the cohesive energies of Th to Cm missed by up to 1 eV per atom.", "The states at the Fermi level are averaged over about 0.1 eV.", "Our list of phases has no other structure of this formula, so none was compared.", "Few compounds of Pa have been made, so a missing competing phase is likelier than usual.", "A partly filled 5f shell has several states in r²SCAN, and a calculation can end in one that is up to 0.1 eV per atom above the lowest, with another gap and another ranking of the magnetic orders. In our tests, r²SCAN's volumes for metals with moments on uranium, plutonium or americium ran from 6% too small to 15% too large.", "Protactinium has no stable isotope, so this crystal is radioactive.", "DFT can miss strong correlation in the 5f bands of protactinium, so the real states at the Fermi level may be quite different.", "r²SCAN can give a metal moments that are too large, or that the real one lacks, and can choose the wrong order."], "caution": "Some of these results are doubtful; see the notes after them.", "values": {"formation_energy_eV_per_atom": -1.914, "energy_above_hull_meV_per_atom": 0, "cohesive_energy_eV_per_atom": 5.74, "band_gap_eV": 0.0, "states_at_fermi_level_per_eV_per_atom": 0.7, "unenhanced_sommerfeld_coefficient_mJ_per_K2_per_mol_of_atoms": 1.65, "density_g_per_cm3": 9.72, "volume_Å3_per_atom": 16.1, "magnetic_order": "ferromagnetic", "kind_of_order_is_decided_in_this_method": true, "net_moment_μB_per_formula_unit": 3.01, "formation_energy_with_spin_orbit_eV_per_atom": -1.928, "band_gap_with_spin_orbit_eV": 0.0, "states_at_fermi_level_with_spin_orbit_per_eV_per_atom": 0.77, "dimensions_of_bonding": 3, "is_polar": false, "nearest_neighbours_Å": {"Pa–O": 2.36, "Mn–As": 2.54}, "neighbours": {"Pa": "4 O at 2.36 Å and 4 As at 3.03 Å [1 more As at 3.99 Å]", "Mn": "4 As at 2.54 Å and 4 Mn at 2.74 Å [MnAs₄ tetrahedron, angles 99 to 115°]", "As": "4 Mn at 2.54 Å and 4 Pa at 3.03 Å", "O": "4 Pa at 2.36 Å"}, "shortest_distances_of_other_pairs_Å": {"Pa–Mn": 3.53, "Pa–Pa": 3.83}, "lowest_mixture_of_other_formulas": [{"formula": "Mn2As", "space_group": "P4/nmm", "share_of_atoms": 0.375, "formation_energy_eV_per_atom": -0.364, "structure_is_from": "the Materials Project"}, {"formula": "PaO2", "space_group": "Fm-3m", "share_of_atoms": 0.375, "formation_energy_eV_per_atom": -3.833, "structure_is_from": "the Materials Project"}, {"formula": "PaAs", "space_group": "Fm-3m", "share_of_atoms": 0.25, "formation_energy_eV_per_atom": -1.205, "structure_is_from": "the Materials Project"}], "energy_above_that_mixture_meV_per_atom": -39}, "structure": {"origin_choice": 2, "cell": {"a": 3.873, "c": 8.589}, "sites": [["Pa", "2c", 0.25, 0.25, 0.3437], ["Mn", "2a", 0.75, 0.25, 0], ["As", "2c", 0.25, 0.25, 0.8086], ["O", "2b", 0.75, 0.25, 0.5]], "relaxed_in": "r²SCAN", "before_relaxation": {"source": "a calculated one from the Open Quantum Materials Database", "space_group": "P4/nmm", "origin_choice": 2, "cell": {"a": 3.989, "c": 8.879}, "sites": [["Pa", "2c", 0.25, 0.25, 0.3475], ["Mn", "2a", 0.75, 0.25, 0], ["As", "2c", 0.25, 0.25, 0.8021], ["O", "2b", 0.75, 0.25, 0.5]]}}, "notes_on_the_results": {"notes": ["DFT reaches this structure both by itself and after a learned potential has taken the relaxation's first steps. No distortion of lower symmetry was looked for, except any that an order of spins or orbitals brings, so the crystal may be unstable against one.", "Through its 4 As and 4 O, Pa shares faces with 4 Pa, edges with 4 Pa and 4 Mn, and corners with 4 Pa and 8 Mn. Through its 4 As, Mn shares edges with 4 Pa and 4 Mn, and corners with 8 Pa and 4 Mn (Mn–As–Mn 99°).", "The formation energy is relative to tetragonal Pa, antiferromagnetic δ-Mn (lower in r²SCAN than its usual form), black As (not its usual form) and O₂ molecules.", "The moments on protactinium are the spins alone, without the orbital moment, which opposes the spin and is usually as large or larger. The real moments on protactinium, and their order, may be quite different, and in many such metals they vanish."]}, "run_times": {"relaxation_and_ground_state": ["The learned potential PET-OMat, first guess at the structure, which DFT may not use (8 atoms): 10 s on 4 vCPUs (Intel Xeon).", "r²SCAN single point, 8 runs (8 atoms, spin-polarised): from 15 s (72 k-points) to 24 s (648 k-points) on 4 vCPUs, summing to 2.6 min.", "r²SCAN single point, 10 runs (spin-polarised): from 7 s (16 atoms, 324 k-points) to 93 s (32 atoms, 128 k-points, light settings) on 16 vCPUs, summing to 5.3 min.", "r²SCAN relaxation, 4 runs (spin-polarised): from 10 s (8 atoms, 294 k-points, 9 steps) to 50 s (16 atoms, 160 k-points, 7 steps) on 16 vCPUs, summing to 1.8 min.", "r²SCAN relaxation (8 atoms, 100 k-points, spin-polarised, 6 steps): 29 s on 4 vCPUs (Intel Xeon).", "r²SCAN single point (8 atoms, 64 k-points, spin-polarised): 42 s on 4 vCPUs (Intel Xeon).", "r²SCAN single point with band energies (8 atoms, 648 k-points, bands at 164 k-points, spin-polarised): 8 s on 16 vCPUs (AMD EPYC).", "r²SCAN single point with density of states (8 atoms, 144 k-points, 1,152-point k-mesh for the density of states, spin-polarised): 14 s on 16 vCPUs (Intel Xeon).", "r²SCAN+SOC single point with density of states (8 atoms, 144 k-points, 1,152-point k-mesh for the density of states): 25 s on 16 vCPUs (Intel Xeon).", "Together these used 2.4 vCPU-hours."]}}